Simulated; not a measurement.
{"formula": "YbS", "space_group": "Fm-3m", "property": "the optical frequencies, with the atoms that move in each", "method": {"name": "lattice dynamics at Γ, starting from the crystal as relaxed in r²SCAN-L", "program": "VASP 6.6.1", "run_in": "r²SCAN-L", "as_run": ["VASP calculated the vibrations at Γ from displacements in r²SCAN-L, for the relaxed crystal."], "in_general": "The harmonic frequencies at the zone centre of the primitive cell are calculated in the ground state's own method and magnetic order, for a metal or an insulator. They leave out the longitudinal shift, anharmonicity and the rest of the zone, so they can't show that a crystal is stable. Against 15 or more crystals' measurements, r²SCAN's and HSE06's highest frequency was typically 2 or 3% off, more if soft. Our DFT code gives the force constants, or VASP the forces on displaced atoms, from which our own scripts take them. The scripts impose the crystal's symmetry and the acoustic sum rule, and find the modes."}, "notes": ["VASP calculated the vibrations at Γ from displacements in r²SCAN-L, for the relaxed crystal."], "values": {"lowest_optical_vibration_at_Γ_in_cm⁻¹": 222, "highest_vibration_at_Γ_without_the_longitudinal_shift_in_cm⁻¹": 222}, "structure": {"cell": {"a": 5.565}, "sites": [["Yb", "4a", 0, 0, 0], ["S", "4b", 0.5, 0.5, 0.5]], "relaxed_in": "r²SCAN-L", "starting_structure": "a measured one from the Crystallography Open Database"}, "notes_on_the_results": {"notes": ["Optical vibrations at Γ in cm⁻¹: 222 (×3). Its kinetic energy is 84% S and 16% Yb.", "Each element's frequency in cm⁻¹, if one of its atoms moved in every primitive cell, all in step, with the other atoms held, as a root mean square over sites and directions: Yb 88 and S 204. That leaves out the forces between an atom and its own copies, the nearest 3.9 Å away, so an atom that moved alone could be far faster. The root mean square of all the frequencies at Γ, with the three acoustic ones as zero, is 157 cm⁻¹."]}, "run_times": {"this_calculation": ["VASP, r²SCAN-L forces in one displaced cell for Γ phonons, 4 runs (2 atoms, 17×17×17 k-mesh): 2.4 to 3.1 min each on 16 vCPUs, summing to 11 min."]}}